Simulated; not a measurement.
{"material": "amorphous Si₆₉P₁₇Ca₁₄ oxide", "nominal_atomic_percent": {"Ca": 4.75, "O": 66.04, "P": 5.77, "Si": 23.43}, "how_its_cells_were_made": "The learned potential PET-MAD-S 1.6 cooled 6 melts of about 102 atoms (starting temperature 4200 to 4500 K) at 92 to 99 K/ps, with its pressure corrected to DFT's, to 45% of their starting temperature, and then to 300 K in a few ps. VASP, in r²SCAN+rVV10 without spin, then relaxed each glass's atoms and volume at 0 K. Springs kept the hot anions from pairing. So fast a quench leaves more disorder than a real glass has, and the composition may really crystallise or unmix.", "cell": "Number 6 of 6. One cell's values scatter about the glass's.", "atoms_in_the_cell": {"Ca": 5, "O": 68, "P": 6, "Si": 24}, "structure": {"method": "A learned potential's quench, last relaxed in r²SCAN+rVV10 by our DFT code.", "cubic_cell_side_angstrom": 11.537, "positions_angstrom": {"Ca": [[7.26, 9.26, 3.21], [7.3, 6.51, 5.72], [2.13, 9.82, 10.1], [10.09, 5.17, 6.9], [4.32, 7.77, 9.02]], "O": [[6.25, 5.68, 1.1], [5.46, 3.9, 9.08], [3.58, 10.95, 5.4], [7.28, 2.42, 4.42], [1.61, 7.93, 1.84], [0.16, 9.42, 3.68], [3.81, 6.5, 1.47], [2.74, 9.56, 3.53], [4.97, 1.61, 5.3], [6.03, 7.45, 10.33], [0.83, 2.53, 4.51], [8.65, 7.77, 9.8], [1.89, 8.38, 8.39], [7.65, 2.76, 9.32], [0.1, 1.86, 6.99], [2.85, 7.84, 10.96], [6.49, 2.67, 7.11], [5.18, 9.89, 3.74], [0.72, 1.1, 1.87], [7.53, 4.83, 7.84], [9.54, 1.49, 4.93], [7.28, 6.88, 3.3], [1.55, 7.31, 4.32], [2.81, 6.28, 6.34], [0.75, 5.0, 5.11], [4.48, 6.31, 4.36], [1.1, 10.33, 0.63], [3.06, 3.99, 4.46], [5.58, 4.16, 5.1], [1.94, 0.85, 11.14], [4.67, 4.42, 2.5], [5.3, 6.85, 6.92], [0.31, 6.88, 6.76], [3.59, 2.48, 10.26], [1.45, 5.78, 0.43], [7.68, 11.34, 6.01], [8.34, 11.11, 3.4], [10.39, 1.54, 9.24], [4.45, 0.57, 7.69], [4.27, 10.06, 9.37], [7.8, 7.71, 0.82], [6.59, 11.51, 9.13], [7.33, 8.74, 5.4], [8.94, 7.0, 7.18], [10.71, 8.52, 8.42], [5.79, 9.93, 7.2], [9.32, 10.92, 9.74], [8.79, 5.41, 1.66], [0.62, 9.36, 6.3], [6.02, 2.65, 11.34], [1.36, 2.4, 9.26], [3.85, 8.57, 5.5], [10.92, 0.48, 11.38], [4.33, 4.61, 11.51], [10.88, 4.12, 0.87], [9.97, 10.48, 5.4], [0.29, 10.99, 9.25], [9.05, 4.2, 5.21], [9.3, 3.07, 2.79], [8.25, 9.45, 7.84], [8.55, 3.26, 0.24], [7.32, 9.74, 10.96], [7.85, 0.81, 11.19], [1.34, 4.28, 2.57], [2.53, 1.61, 6.27], [10.97, 4.02, 8.49], [1.68, 3.28, 0.1], [0.78, 0.06, 5.06]], "P": [[3.94, 9.74, 4.51], [2.09, 2.27, 10.58], [6.85, 3.62, 8.29], [4.79, 5.36, 1.27], [0.73, 0.23, 0.72], [10.66, 0.13, 9.84]], "Si": [[6.14, 2.67, 5.48], [7.57, 2.35, 10.93], [1.47, 8.56, 3.31], [9.12, 8.14, 8.28], [7.72, 11.07, 10.2], [7.3, 9.84, 6.55], [0.53, 8.35, 7.58], [8.88, 2.87, 4.37], [4.89, 3.42, 10.53], [1.47, 3.93, 4.13], [3.91, 0.79, 6.2], [8.83, 11.53, 4.83], [0.89, 4.41, 1.04], [4.43, 4.72, 4.13], [9.38, 3.93, 1.45], [2.38, 7.1, 0.7], [11.42, 2.55, 8.43], [11.5, 10.21, 5.11], [5.25, 10.86, 8.41], [7.59, 6.46, 1.82], [7.39, 8.09, 10.78], [1.01, 1.48, 5.71], [1.36, 6.41, 5.64], [4.18, 7.0, 5.84]]}}, "density": {"method": "The volume that VASP's r²SCAN+rVV10 gave after the learned potential's quench.", "known_error": "It was 4% from the measured density (root mean square) in 45 oxide glasses and dense films.", "g_per_cm3": 2.32}, "thermal_conductivity": {"method": "Calculated by the harmonic theory of Allen and Feldman, in r²SCAN+rVV10 without spin, by our plane-wave PAW DFT code. That relaxed the cell's atoms again at its volume, to 0.003 eV/Å, and found its force constants by perturbation theory, at 500 eV and Γ. They were interpolated to 4×4×4 wavevectors, with the long-ranged forces of the Born charges. A mode's diffusivity sums its couplings to the others by the heat flux, and we gave that sum's delta function a Gaussian's standard deviation of 1.4 meV, which is four spacings of the lower half of the modes. The modes have Bose–Einstein statistics, and the structure is frozen at every temperature. Anharmonicity, the long free paths of sound waves, any electrons' heat and a film's interfaces are left out.", "known_error": "It usually reads low, and it failed its check on films. For about 55 bulk oxide glasses at room temperature, it gave a median 0.8 of the measured value, and 0.65 to 1.1 for eight in ten. About a quarter of those were measured as diffusivities, which we multiplied by our own heat capacities. For 19 oxide and nitride films the median was 0.8 too, but that range was 0.5 to 1.6, and it predicted the changes between one laboratory's films no better than assuming none. In–Zn and In–Ga–Zn oxides read 0.45 to 0.75, and no oxide of Hf or Zr could be checked. Other temperatures are nearly unchecked, and the cold values can be much lower still, as Si₃N₄'s was at 100 K.", "at_300_k_w_per_m_k": 0.832, "along_x_y_and_z_at_300_k_w_per_m_k": [0.881, 0.827, 0.788], "by_temperature_w_per_m_k": {"100 K": 0.446, "150 K": 0.599, "200 K": 0.703, "250 K": 0.777, "300 K": 0.832, "400 K": 0.908, "500 K": 0.957, "600 K": 0.989}}, "dielectric_response": {"method": "Perturbation theory in r²SCAN+rVV10 by our DFT code, on a shifted 2×2×2 mesh, with the ions' part from the harmonic modes at Γ. One soft mode can dominate that part in a cell.", "known_error": "These weren't themselves checked against measurements. In 356 oxide cells both constants were a median 2% above those of a method in VASP, whose static constant erred by about 25% against measured oxides. That one was 1.6 to 1.8 times too high for five of nine films with much La or Zr, and only 0.4 to 0.6 of the four highest measured constants, those of Nb₂O₅, SrTa₂O₆, LaLuO₃ and a bismuth borate.", "electronic_dielectric_constant": 2.25, "static_dielectric_constant": 4.7, "mean_born_charges_e": {"Ca": 2.3, "O": -1.62, "P": 3.5, "Si": 3.24}}, "run_times": ["r²SCAN+rVV10 relaxation, perturbation theory with a field and Allen–Feldman sums in our DFT code (103 atoms): 576 s on 16 vCPUs (AMD EPYC)."]}